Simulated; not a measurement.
{"formula": "CaTiSiO5", "space_group": "C2/c", "property": "spin–orbit splittings at the band edges", "method": {"name": "r²SCAN with spin–orbit coupling", "program": "dft", "known_error": "In our tests on 11 semiconductors with no atom heavier than tellurium, r²SCAN's split-off energies were typically 5% under the measured ones (in Carrier and Wei, arXiv:cond-mat/0403409), while its gaps are usually too narrow, and its spin splittings have had only one test against measurement (Sakano et al., arXiv:1205.3005)."}, "notes": ["The bands, and so the gap, were made self-consistent with spin–orbit coupling, with no atom moved.", "The crystal has an inversion, which with time reversal keeps every level twofold, so no band's spins are split.", "Coordinates of k are in the reciprocal axes of the conventional cell.", "The remaining notes are on the crystal's structure and ground state.", "A measured crystal that otherwise matches it is reported with a distortion to a lower symmetry, which the calculated one lacks.", "In a wide-gap oxide of Ti, V, Nb, Ta, Mo or W, the gap in r²SCAN is typically 0 to 15% below the measured edge of absorption, by our tests."], "structure": {"cell": {"a": 6.574, "b": 8.698, "c": 7.038, "beta": 113.81}, "sites": [["Ca", "4e", 0, 0.3296, 0.25], ["Ti", "4a", 0, 0, 0], ["Si", "4e", 0, 0.681, 0.25], ["O", "4e", 0, 0.0702, 0.25], ["O", "8f", 0.1013, 0.2125, 0.6169], ["O", "8f", 0.1853, 0.4352, 0.9102]], "relaxed_in": "r²SCAN", "starting_structure": "a measured one from the Crystallography Open Database"}, "values": {"r²SCAN_gap_without_the_coupling_eV": 3.47, "r²SCAN_gap_with_the_coupling_eV": 3.47, "valence_top_at": "near k = (0.38, 0.02, −0.23)", "conduction_bottom_at": "Γ", "valence_spin_splitting_meV": 0, "valence_spin_splitting_coefficient_α_eV_Å": 0, "conduction_spin_splitting_meV": 0, "conduction_spin_splitting_coefficient_α_eV_Å": 0}, "ground_state": {"method": "r²SCAN", "program": "dft", "energy_above_hull_meV_per_atom": 0, "magnetic_order": "none"}, "notes_on_the_results": {"notes": ["Without the coupling, neither edge is a threefold level that lies clear of the other bands, so no split-off energy is given.", "The remaining notes are on the crystal's structure and ground state.", "The crystal's relaxation began in space group P2_1/c with 32 atoms in the primitive cell, and ended within 0.03 Å of the higher symmetry of space group C2/c."]}, "run_times": {"this_property": ["r²SCAN+SOC single point with band energies (16 atoms, 48 k-points, with a search for the band edges over many further k-points): 12 s on 16 vCPUs (AMD EPYC)."]}}